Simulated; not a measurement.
{"formula": "Sr4In3Si", "space_group": "Pmm2", "property": "magnetic moments under pressure", "method": {"name": "r²SCAN, from cells of slightly less and more volume with the shape and atoms relaxed, at 0 K", "program": "dft", "known_error": "In our tests of r²SCAN on three strongly magnetic metals, the net moment's fall with pressure was within 12% of the measured one in two of them, but three times too small in YFe₂, and in 29 crystals whose d ln m/d ln V was 1 or more, another meta-GGA found no magnetic order in half, and typically differed by a factor of two in the rest."}, "caution": "The crystal's structure or ground state is in some doubt; see the notes after the results.", "structure": {"cell": {"a": 4.643, "b": 4.738, "c": 12.385}, "sites": [["Sr", "1a", 0, 0, 0], ["Sr", "1b", 0, 0.5, 0.4895], ["Sr", "1c", 0.5, 0, 0.2657], ["Sr", "1d", 0.5, 0.5, 0.7917], ["In", "1a", 0, 0, 0.7111], ["In", "1b", 0, 0.5, 0.1991], ["In", "1c", 0.5, 0, 0.5639], ["Si", "1d", 0.5, 0.5, 0.0663]], "relaxed_in": "r²SCAN", "starting_structure": "a guess, made by putting other elements into a known structure and scaling its cell"}, "values": {"log_moment_slope_with_log_volume": 0.29, "hydrostatic_bulk_modulus_GPa": 32.4}, "ground_state": {"method": "r²SCAN", "program": "dft", "energy_above_hull_meV_per_atom": 27, "magnetic_order": "antiferromagnetic"}, "notes_on_the_results": {"notes": ["With 2% less and more volume (steps of 0.02 in ln V), and the shape and atoms relaxed, in the same magnetic order, the pressure changes by +0.68 and −0.62 GPa, which is a bulk modulus of 32.4 GPa. Each 1% of volume changes a by 0.25%, b by 0.43% and c by 0.32%.", "The integral of the spin density's size, which is 0.13 μB per atom, changes by −0.64% when squeezed and by +0.51% when stretched, so d ln m/d ln V is 0.29.", "The remaining notes are on the crystal's structure and ground state.", "Only some starts reach its moments, and DFT often gives such a metal moments that the real one lacks, so this one's may not be real."]}, "run_times": {"this_property": ["r²SCAN relaxation in a fixed cell, 6 runs (16 atoms, 168 k-points, spin-polarised): from 35 s (3 steps) to 1.8 min (4 steps) on 16 vCPUs, summing to 6.4 min."]}}